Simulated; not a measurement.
{"formula": "BaNi2S3", "space_group": "Cmcm", "property": "effective masses", "method": {"name": "r²SCAN without spin–orbit coupling or phonons, as the bare bands' conductivity masses, averaged over each edge's carriers at 300 K", "program": "The DFT code and BoltzTraP2 26.3.1"}, "notes": ["A carrier's mass is the harmonic mean over directions.", "The distance to the next band is the least at one k-point, among the states within 0.1 eV of the edge.", "The moments are held in their order, which a real crystal may have lost at 300 K. Another order, even of nearly the same energy, can halve or double a heavy mass.", "The remaining notes are on the crystal's structure and ground state.", "r²SCAN's large moments can open a gap in a chalcogenide or pnictide of Fe, Co or Ni that is really a metal, as FeSe is, though a real gap may also be over twice as wide.", "r²SCAN can choose the wrong magnetic order, or give one to a crystal that really has none."], "caution": "Some of these results are doubtful; see the notes after them.", "values": {"electron_mass_mₑ": 3.7, "electron_masses_by_direction_mₑ": {"along c": 1.4, "along b": 16, "along a": 48}, "electron_density_of_states_mass_mₑ": 5.8, "effective_density_of_conduction_states_at_300_K_per_cm3": 3.5e+20, "distance_to_the_next_conduction_band_of_its_spin_eV": 0.0, "hole_mass_mₑ": 1.3, "hole_masses_by_direction_mₑ": {"along a": 0.9, "along b": 1.0, "along c": 4.4}, "hole_density_of_states_mass_mₑ": 1.9, "effective_density_of_valence_states_at_300_K_per_cm3": 6.7e+19, "distance_to_the_next_valence_band_of_its_spin_eV": 0.08}, "structure": {"cell": {"a": 8.874, "b": 10.988, "c": 5.135}, "sites": [["Ba", "4c", 0, 0.1842, 0.25], ["Ni", "8e", 0.343, 0, 0], ["S", "4c", 0, 0.6107, 0.25], ["S", "8g", 0.2111, 0.8772, 0.25]], "relaxed_in": "r²SCAN", "starting_structure": "a calculated one from the Alexandria database"}, "ground_state": {"method": "r²SCAN", "program": "dft", "energy_above_hull_meV_per_atom": 66, "magnetic_order": "antiferromagnetic"}, "notes_on_the_results": {"notes": ["The gap of these bands, 0.11 eV, is well under HSE06's, 1.43, but HSE06 can overstate the gaps of such compounds, so either may be the nearer.", "The real crystal may be a metal, without these band edges.", "The magnetic cell is twice as large as the crystal's primitive cell. That folds the bands, so the next band can be the same one, brought from another wavevector.", "The remaining notes are on the crystal's structure and ground state.", "Another structure of this formula, one built by analogy with a form of BaPt₂S₃, in space group P4_12_12, lies 29 meV per atom below the crystal."], "on_the_method": {"known_error": "We have no test on magnets or on bands as narrow as its electrons', whose masses depend strongly on the functional, and whose real carriers often hop as small polarons."}}, "run_times": {"this_property": ["r²SCAN single point with band energies, 7 runs (24 atoms, 180 k-points, spin-polarised): from 43 s (bands at 1 k-point) to 2.2 min (bands at 320 k-points) on 16 vCPUs, summing to 9.6 min.", "BoltzTraP2, band interpolation and Boltzmann transport (24 atoms, 28 bands, 492 irreducible k-points): 13 s on 4 vCPUs (AMD EPYC).", "Together these used 2.6 vCPU-hours."]}}